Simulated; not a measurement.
{"property": "formation energy and charge levels of a defect in a 2D semiconductor or insulator", "host": "monolayer SnSe₂ (1T)", "formula": "SnSe2", "defect": "Mg on a site of Sn", "symbol": "Mg_Sn", "series": ["Atoms on a site of Sn, in monolayer SnSe₂, with what is put in changing", "Monolayers with Mg on the site of a cation, with the host changing"], "method": "Plane-wave PAW DFT in our DFT code, on a free-standing monolayer that repeats only in its plane, with no symmetry and no vibrations. r²SCAN+rVV10 made 80 rough relaxations in a cell of 36 sites at one k-point, from different sites, remade bonds, random moves and net spins, and from the lowest neutral shapes among 120 relaxations in the learned potential PET-MAD and in another. r²SCAN+rVV10 relaxed the lowest few at each charge in the main cell of 108 sites at Γ, and HSE06, which has no dispersion here, relaxed the lowest few of those, and each charge's shape at the next. r²SCAN+rVV10 also tried HSE06's lowest. rev-vdW-DF2 relaxed only r²SCAN+rVV10's lowest, or failing that HSE06's. Each of these three functionals has its own lattice, which is held. Forces were brought under 0.025 eV/Å. The charges from −2 to +2 were tried. The screened hybrid is a single point on HSE06's structure. It is r²SCAN with a share of exact exchange that follows the sheet's calculated screening, from 10% at short range to 100% at long range. Spin–orbit coupling is only in the values that name it, which are single points with any moment along the normal. Each listed charge's lowest state in the main cell was tested by our DFT code's search for lower electronic states. A charged cell is corrected to a lone defect by our own form of the dielectric-slab correction (after Komsa and others, Phys. Rev. X 4, 031044), with r²SCAN+rVV10's static polarisabilities and the far atoms' potentials.", "lab_check_and_known_error": "This kind missed its lab check for levels, sites and ionisation energies, and passed it for the type of doping. The levels were measured by tunnelling in Mo and W dichalcogenides on substrates, while these sheets are free, and are themselves uncertain by 0.1 to 0.35 eV. With spin–orbit shifts added, HSE06's one-electron levels missed 21 measured depths by 0.30 eV on average (14% of the gap, against a mark of 10%), mostly by being shallower, and ordered 87% of clearly different pairs rightly. Its charge transition levels missed 12 by 0.29 eV (15%), the screened hybrid's by 0.27 (14%), and both ordered only 55% rightly. HSE06 had the measured type of doping in 24 of 26 cases, and the site, shape or spin in 10 of 14, some of them measured on thicker crystals, and two hosts' ionisation energies missed by 3% on average. Before doubtful measurements were set aside those were 25 of 29, 10 of 15 and, for three hosts, 6%. No formation energy was checked against a measurement. In r²SCAN+rVV10, and mostly in Mo and W dichalcogenides, a cell about twice as large moved formation energies and levels by 0.02 eV on average (under 1% of the mean energy or gap), though a shallow carrier's can move by 0.2. In that functional VASP repeated 49 formation energies to 0.02 eV on average (0.7% of their mean size), and 99 levels to under 0.01 eV (0.3% of the gap). In 59 cases from across this kind, a search with three times the starts found an HSE06 state that was over 0.1 eV lower (4% of a typical gap) at 10 of 195 charges, by up to 0.85 eV, though at none in a Mo or W dichalcogenide.", "definitions": "A defect counts as named while its guests stay near their sites and no other atom leaves its own by most of a bond. Other defects of the same atoms, such as swaps, weren't searched in full. Charge transition levels are thermodynamic, between the lowest shapes and spins found at each charge, and include the weakly screened energy of charging a sheet in vacuum. Of the band gaps, only the screened hybrid's and G₀W₀'s have that energy too, so a level just beyond another method's edge (a negative depth) can be inside a free sheet's gap. The screened hybrid's depths can be a few tenths of an eV too large, as its gap is mostly wider than G₀W₀'s and lacks spin–orbit coupling. A substrate or a dielectric would narrow the gap, and make donors and acceptors shallower. A carrier spreads over the cell if its mean weight on the outer half of the atoms is over 60% of that on all. A charge that is only such a carrier isn't counted, and a method that doesn't hold a charge has no value for its levels. A defect that is positive at mid-gap acts as a donor, and one that is negative as an acceptor, while a neutral one may still be a deep trap. There two charges are given where a level lies within 0.1 eV, and a neutral defect's spread carrier counts as given up. The screening length is 2π times the in-plane polarisability. One-electron levels are Kohn–Sham eigenvalues above that method's valence band, aligned by the far atoms with no charge correction. They're among the ten bands on either side of the last filled one, less those that spread over the cell. Without spin or spin–orbit coupling each holds two electrons. HSE06's solid reservoirs have r²SCAN+rVV10's cells, which are scaled to its own minimum unless they hold layers, chains or molecules. In a limit that is rich in one of the host's elements, the monolayer sets the other's, and no further compound is considered. A method in which the monolayer is unstable against its elements has no such limits. Heights count from the bent sheet, and nearest atoms are in Å from the defect's middle, with z along the normal. Moments are Hirshfeld's. A small v is a vacancy.", "notes": ["Mg_Sn(+1) is counted, in r²SCAN+rVV10 and the runs that start from it, with another shape. There: One Mg lies 0.19 Å along the normal and 0.09 Å sideways from a site of Sn, with 6 Se at 2.63 (×2), 2.71 (×2), 2.84 and 2.86 Å. Of the host's atoms, these have drawn together: Se–Se from 3.82 to 2.32 Å. Of the host's atoms, these have drawn apart: Se–Sn from 2.71 to 3.89 Å and Se–Sn from 2.71 to 3.90 Å. The sheet bends by 0.2 Å across the cell.", "Mg_Sn(-1) has its Mg 0.01 Å from the site in r²SCAN+rVV10, from which rev-vdW-DF2 starts, against HSE06's 0.22.", "In HSE06 the charge -2 is stable over less than 0.15 eV, which is within the method's error."], "host_values": {"lattice_constants_Å": {"HSE06": [3.823], "r²SCAN+rVV10": [3.815], "rev-vdW-DF2": [3.848]}, "bonds_in_HSE06_Å": {"Sn–Se": [2.7]}, "band_gap_eV": {"HSE06": 1.52, "screened hybrid": 2.36, "r²SCAN+rVV10": 1.1, "rev-vdW-DF2": 0.71, "r²SCAN+rVV10 with spin–orbit coupling": 1.08, "G₀W₀ from r²SCAN, on HSE06's structure": 2.19}, "valence_band_from_the_vacuum_eV": {"HSE06": -6.58, "screened hybrid": -7.05, "r²SCAN+rVV10": -6.34, "rev-vdW-DF2": -6.17, "r²SCAN+rVV10 with spin–orbit coupling": -6.29}, "static_screening_length_in_r²SCAN+rVV10_Å": 57.8, "carriers_trapped_by_the_perfect_sheet": {"about": "In the same cells and methods, the sheet with no defect was searched for a pair of holes or of electrons that traps itself, from joined atoms and broken bonds, and in HSE06 for a single carrier, from a few distortions. A positive depth means that they are lower trapped than in the band, and a negative one that the state is metastable. No barrier to trapping was calculated, and none of this was checked against a measurement.", "states": [{"carriers": "two holes", "structure_in_HSE06": "Of the host's atoms, these have drawn together: Se–Se from 3.82 to 2.39 Å. Of the host's atoms, these have drawn apart: Se–Sn from 2.70 to 3.85 Å (×2). The sheet bends by 0.2 Å across the cell.", "transition": "(+2/0)", "above_the_valence_band_eV": {"HSE06": -0.08, "screened hybrid": 0.24, "r²SCAN+rVV10": -0.44}}]}, "formation_energy_eV_per_formula_unit": {"HSE06": -1.22, "r²SCAN+rVV10": -1.11, "rev-vdW-DF2": -0.81}}, "formation_energy_when_neutral_eV": {"from hcp Mg and α-Sn": {"HSE06": -0.45, "r²SCAN+rVV10": -0.26, "rev-vdW-DF2": -0.44}, "on the two limits": "They are lower bounds, since a guest's own compounds with the host's elements may form first, which can raise them by several eV.", "Sn-rich, with Mg from hcp Mg": {"HSE06": -0.45, "r²SCAN+rVV10": -0.26, "rev-vdW-DF2": -0.44}, "Se-rich, with Mg from hcp Mg": {"HSE06": -1.67, "r²SCAN+rVV10": -1.37, "rev-vdW-DF2": -1.25}}, "agreement_of_the_methods": "HSE06, r²SCAN+rVV10 and rev-vdW-DF2 agree on the sign of the formation energy from the elements, and span 0.19 eV, or 42% of the largest. HSE06, screened hybrid, r²SCAN+rVV10 and rev-vdW-DF2 agree on its charge at mid-gap. From the vacuum, the 4 functionals' (+2/+1) levels span 0.17 eV, or 11% of HSE06's gap. From the vacuum, the 4 functionals' (+1/0) levels span 0.17 eV, or 11% of HSE06's gap. From the vacuum, the 4 functionals' (0/-1) levels span 0.36 eV, or 24% of HSE06's gap. From the vacuum, the 4 functionals' (-1/-2) levels span 0.36 eV, or 24% of HSE06's gap. From the vacuum, the 4 functionals' (+2/0) levels span 0.13 eV, or 9% of HSE06's gap. From the vacuum, the 4 functionals' (0/-2) levels span 0.14 eV, or 9% of HSE06's gap.", "states": [{"charge": 2, "method": "HSE06", "net_spin_μB": 0, "structure": "One Se lies 0.80 Å beyond the sheet's outer plane of atoms, bridging two atoms, with 2 Se at 2.37 Å and 1 Mg at 2.86 Å. One Mg lies 0.18 Å sideways from a site of Sn, with 5 Se at 2.63 (×2), 2.65 (×2) and 2.86 Å. From it, that site's other neighbours are 1 Se at 3.15 Å. A site of Se is empty, and around it Sn–Sn is 4.23 Å, against 3.82 Å in the perfect sheet. Those two sites are 2.70 Å apart. Of the host's atoms, these have drawn apart: Se–Sn from 2.70 to 3.90 Å.", "Bader_charges_e": ["Se -0.10", "Mg +1.65"], "charge_correction_eV": 2.17, "nearest_atoms": ["Se -0.53 -0.64 2.36", "Mg -0.74 0.95 -0.01", "Se -0.41 -2.96 1.93", "Se -2.84 -0.40 1.91", "Se -0.68 -1.34 -1.36", "Se -2.59 1.93 -1.60", "Se 1.28 1.86 -1.46", "Se -0.69 3.01 1.64", "Sn 1.27 -2.68 -0.24", "Sn 3.39 0.99 -0.28", "Sn -2.65 -2.42 0.04", "Sn -2.54 4.10 0.03", "Sn 1.23 4.08 0.10", "Se 4.98 -0.28 1.44", "Se 3.15 -3.57 1.44", "Se 3.22 2.94 1.56", "Se 3.11 -1.38 -1.61", "Sn -4.59 0.96 -0.31"], "next_states_found": [{"higher_by_eV": {"HSE06": 0.03}, "net_spin_μB": 0, "structure": "One Sn lies 1.21 Å along the normal and 0.05 Å sideways from a site of Sn, with 4 Se at 2.47, 2.50 (×2) and 2.69 Å. From it, that site's other neighbours are 2 Se at 3.80 and 3.82 Å. One Se lies 1.48 Å along the normal from a site of Sn, with 2 Se at 2.34 Å and 1 Sn at 2.69 Å. One Mg lies 0.15 Å along the normal and 0.29 Å sideways from a site of Sn, with 5 Se at 2.58, 2.66 (×2), 2.67 and 2.82 Å. A site of Se is empty. The sheet bends by 0.2 Å across the cell."}]}, {"charge": 1, "method": "HSE06", "net_spin_μB": 1, "structure": "One Se lies 0.19 Å beyond the sheet's outer plane of atoms, in line with a site of Sn along the normal, with 2 Se at 2.33 and 2.86 Å and 1 Sn at 2.60 Å. One Mg lies 0.06 Å along the normal and 0.29 Å sideways from a site of Sn, with 5 Se at 2.59, 2.66, 2.69 (×2) and 2.77 Å. A site of Se is empty, and around it Sn–Sn is 4.13 Å, against 3.82 Å in the perfect sheet. Those two sites are 2.71 Å apart. Of the host's atoms, these have drawn apart: Se–Sn from 2.70 to 3.67 Å and Se–Sn from 2.70 to 3.75 Å. The sheet bends by 0.2 Å across the cell.", "largest_moments_μB": ["Se 0.48", "Se 0.25"], "Bader_charges_e": ["Se -0.20", "Mg +1.64"], "charge_correction_eV": 0.57, "nearest_atoms": ["Se -1.11 -1.68 -1.60", "Mg 0.55 2.09 0.13", "Se -1.26 -4.00 -1.66", "Se 0.56 4.18 1.66", "Sn -1.30 -1.46 0.99", "Se 2.34 0.62 1.49", "Se -1.37 2.88 -1.52", "Se 2.46 2.89 -1.55", "Se -1.40 0.91 1.71", "Se -3.56 -0.21 -1.73", "Sn 2.77 -1.60 0.35", "Sn 2.44 5.08 0.00", "Sn -1.33 5.10 0.01", "Se 2.41 -3.59 -1.33", "Sn 4.32 1.82 -0.03", "Se 4.37 -0.50 -1.48", "Sn -3.30 1.90 -0.03", "Se 0.67 -2.77 1.89", "Sn 0.62 -4.93 0.18", "Se -3.41 -2.68 1.65"], "next_states_found": [{"higher_by_eV": {"HSE06": 0.11}, "net_spin_μB": 1, "structure": "One Mg lies 0.14 Å along the normal and 0.11 Å sideways from a site of Sn, with 6 Se at 2.62 (×2), 2.70 (×2) and 2.94 (×2) Å. Of the host's atoms, these have drawn together: Se–Se from 3.82 to 2.27 Å. Of the host's atoms, these have drawn apart: Se–Sn from 2.70 to 4.04 Å and Se–Sn from 2.70 to 4.06 Å."}]}, {"charge": 0, "method": "HSE06", "net_spin_μB": 0, "structure": "One Mg lies 0.14 Å along the normal and 0.05 Å sideways from a site of Sn, with 6 Se at 2.67 (×2), 2.75 (×3) and 2.76 Å. Of the host's atoms, these have drawn together: Se–Se from 3.82 to 2.37 Å. Of the host's atoms, these have drawn apart: Se–Sn from 2.70 to 3.85 Å (×2).", "Bader_charges_e": ["Mg +1.65"], "nearest_atoms": ["Mg 0.00 0.00 -0.22", "Se -1.19 -1.38 1.84", "Se 1.18 -1.38 1.85", "Se 0.00 2.20 1.41", "Se 1.95 1.05 -1.70", "Se -1.95 1.05 -1.71", "Se 0.00 -2.40 -1.56", "Sn -1.86 3.23 -0.14", "Sn 1.86 3.23 -0.13", "Sn 1.77 -3.42 0.10", "Sn -1.77 -3.42 0.09", "Sn -3.96 0.10 -0.38", "Sn 3.96 0.10 -0.36"], "next_states_found": [{"higher_by_eV": {"HSE06": 0.17}, "net_spin_μB": 0, "structure": "One Se lies 0.57 Å beyond the sheet's outer plane of atoms, bridging two atoms, with 1 Se at 2.32 Å and 1 Sn at 2.60 Å. One Mg lies 0.12 Å along the normal and 0.31 Å sideways from a site of Sn, with 5 Se at 2.59, 2.69 (×2) and 2.70 (×2) Å. A site of Se is empty, and around it Sn–Sn is 4.18 Å, against 3.82 Å in the perfect sheet. Those two sites are 2.71 Å apart. Of the host's atoms, these have drawn apart: Se–Sn from 2.70 to 3.50 Å."}, {"higher_by_eV": {"HSE06": 1.11}, "net_spin_μB": 2, "structure": "One Mg lies 0.43 Å along the normal from a site of Sn, with 6 Se at 2.65 (×3), 2.86 (×2) and 2.95 Å. The sheet bends by 0.2 Å across the cell."}]}, {"charge": -1, "method": "HSE06", "net_spin_μB": 1, "structure": "One Mg lies 0.19 Å along the normal and 0.11 Å sideways from a site of Sn, with 6 Se at 2.66, 2.71 (×2), 2.74 (×2) and 3.05 Å.", "largest_moments_μB": ["Se 0.48", "Se 0.06", "Se 0.06", "Se 0.05", "Se 0.05"], "Bader_charges_e": ["Mg +1.65"], "charge_correction_eV": 0.57, "nearest_atoms": ["Mg 0.00 0.00 -0.27", "Se 1.90 -0.95 1.46", "Se -1.90 -0.95 1.46", "Se 0.00 -2.23 -1.72", "Se 1.95 1.25 -1.68", "Se -1.95 1.24 -1.68", "Se 0.00 2.46 1.54", "Sn -1.87 -3.14 -0.07", "Sn 1.87 -3.14 -0.07", "Sn 3.75 0.11 -0.08", "Sn -3.75 0.11 -0.08", "Sn -1.92 3.36 -0.14", "Sn 1.92 3.36 -0.14"]}, {"charge": -2, "method": "HSE06", "net_spin_μB": 0, "structure": "One Mg lies on a site of Sn, with 6 Se at 2.76 Å.", "Bader_charges_e": ["Mg +1.66"], "charge_correction_eV": 2.25, "nearest_atoms": ["Mg 0.00 0.00 0.02", "Se 0.00 -2.26 -1.56", "Se 1.95 1.13 -1.56", "Se -1.96 1.13 -1.56", "Se 0.00 2.26 1.60", "Se 1.95 -1.13 1.60", "Se -1.95 -1.13 1.60", "Sn 1.87 3.23 0.02", "Sn -1.87 3.23 0.02", "Sn 1.87 -3.24 0.02", "Sn 3.74 0.00 0.02", "Sn -1.87 -3.24 0.02", "Sn -3.74 0.00 0.02"]}], "lowest_neutral_shapes_of_the_search": [{"method": "r²SCAN+rVV10, roughly, in the small cell", "above_the_lowest_eV": 0.0, "net_spin_μB": 0, "structure": "One Mg lies 0.15 Å along the normal and 0.07 Å sideways from a site of Sn, with 6 Se at 2.66 (×2), 2.73 (×2) and 2.75 (×2) Å. Of the host's atoms, these have drawn together: Se–Se from 3.82 to 2.39 Å. Of the host's atoms, these have drawn apart: Se–Sn from 2.71 to 3.79 Å and Se–Sn from 2.71 to 3.81 Å."}, {"method": "r²SCAN+rVV10, roughly, in the small cell", "above_the_lowest_eV": 0.13, "net_spin_μB": 0, "structure": "One Mg lies 0.16 Å along the normal and 0.25 Å sideways from a site of Sn, with 5 Se at 2.61, 2.66 (×2), 2.72 and 2.74 Å. From it, that site's other neighbours are 1 Se at 3.75 Å. Of the host's atoms, these have drawn together: Se–Se from 3.82 to 2.41 Å. Of the host's atoms, these have drawn apart: Se–Sn from 2.71 to 3.72 Å."}, {"method": "r²SCAN+rVV10, roughly, in the small cell", "above_the_lowest_eV": 0.26, "net_spin_μB": 0, "structure": "One Se lies 0.54 Å beyond the sheet's outer plane of atoms, bridging two atoms, with 1 Se at 2.34 Å and 1 Sn at 2.61 Å. One Mg lies 0.11 Å along the normal and 0.28 Å sideways from a site of Sn, with 5 Se at 2.60, 2.67 (×2) and 2.69 (×2) Å. A site of Se is empty, and around it Sn–Sn is 4.12 Å, against 3.82 Å in the perfect sheet. Those two sites are 2.71 Å apart. Of the host's atoms, these have drawn apart: Se–Sn from 2.71 to 3.45 Å."}, {"method": "r²SCAN+rVV10, roughly, in the small cell", "above_the_lowest_eV": 0.77, "net_spin_μB": 0, "structure": "One Mg lies on a site of Sn, with 6 Se at 2.73 (×2) and 2.76 (×4) Å."}], "run_times": ["r²SCAN+rVV10 single point in our DFT code (36 atoms): 18 s on 4 vCPUs (AMD EPYC).", "r²SCAN+rVV10 rough relaxations of the search, up to eight in turn, in our DFT code, 16 runs (36 atoms): 38 to 1,422 s each on 4 vCPUs (AMD EPYC, Intel Xeon).", "relaxations with a learned potential, and not DFT (36 atoms): 9 s on one shared H100.", "relaxations with the learned potential PET-MAD, and not DFT (36 atoms): 100 s on 16 vCPUs (AMD EPYC).", "r²SCAN+rVV10 single point in our DFT code, 7 runs (108 atoms): 45 to 273 s each on 16 vCPUs (AMD EPYC, AMD EPYC 9755, Intel Xeon).", "r²SCAN+rVV10 relaxation in our DFT code, 13 runs (108 atoms): 127 to 1,469 s each on 16 vCPUs (AMD EPYC, Intel Xeon).", "HSE06 single point in our DFT code (108 atoms): 14 s on one H200.", "HSE06 relaxation in our DFT code, 18 runs (108 atoms): 15 to 52 s each on one H100.", "HSE06 search for a lower electronic state in our DFT code, 6 runs (108 atoms): 38 to 45 s each on one H100.", "r²SCAN+rVV10 search for a lower electronic state in our DFT code, 7 runs (108 atoms): 204 to 463 s each on 16 vCPUs (AMD EPYC, AMD EPYC 9755, Intel Xeon, Intel Xeon 6975P-C).", "screened hybrid single point in our DFT code (108 atoms): 36 s on one H200.", "screened hybrid single point with a search for a lower electronic state in our DFT code, 5 runs (108 atoms): 48 to 147 s each on one H100.", "rev-vdW-DF2 single point in our DFT code (108 atoms): 47 s on 16 vCPUs (AMD EPYC).", "rev-vdW-DF2 relaxation with a search for a lower electronic state in our DFT code, 5 runs (108 atoms): 106 to 662 s each on 16 vCPUs (AMD EPYC, AMD EPYC 9755, Intel Xeon).", "r²SCAN+rVV10 spin–orbit single point in our DFT code (108 atoms): 14 s on one H200.", "r²SCAN+rVV10 spin–orbit single point with a search for a lower electronic state in our DFT code, 5 runs (108 atoms): 16 to 41 s each on one H100."]}